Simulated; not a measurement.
{"formula": "C4H3Cl2NS", "space_group": "P2_1/c", "property": "refractive index and optical absorption", "method": {"name": "r²SCAN+rVV10 by independent particles, moved to HSE06's gap, without excitons, local fields, phonons or spin–orbit coupling", "program": "dft", "known_error": "In our tests on three crystals of molecules or rare-gas atoms the refractive index was 6 to 9% too high, partly because their relaxed cells are denser than the measured ones."}, "notes": ["Local fields, which are strong in a molecule or a molecular ion, would lower the index most along its bonds, and can halve the birefringence.", "The onsets rest on HSE06's gap, which is too narrow in such crystals, and leave out excitons, which lower a real edge and so take back much of that error, or reverse it. In our two tests, that gap lay 0.3 and 0.4 eV above the measured edge of absorption.", "Coordinates of k are in the reciprocal axes of the conventional cell.", "The remaining notes are on the crystal's structure and ground state.", "In a crystal of molecules, the gap in r²SCAN+rVV10 was typically 35 to 45% narrower than by G₀W₀ in our tests."], "structure": {"cell": {"a": 4.104, "b": 16.857, "c": 8.937, "beta": 94}, "sites": [["C", "4e", -0.0212, 0.1336, 0.0192], ["C", "4e", 0.1897, 0.1481, 0.1565], ["C", "4e", 0.2965, 0.2194, 0.2143], ["C", "4e", 0.4856, 0.644, 0.1079], ["H", "4e", 0.106, 0.689, 0.5328], ["H", "4e", 0.229, 0.596, 0.4619], ["H", "4e", 0.2416, 0.2239, 0.6621], ["N", "4e", 0.5209, 0.717, 0.1517], ["S", "4e", 0.3276, 0.073, 0.2769], ["Cl", "4e", 0.1906, 0.0797, 0.8769], ["Cl", "4e", 0.2715, 0.6171, 0.9448]], "relaxed_in": "r²SCAN+rVV10", "starting_structure": "a measured one from the Crystallography Open Database"}, "values": {"refractive_index_at_long_wavelengths": 1.83, "electronic_permittivity": 3.34, "refractive_index_at_589_nm": 1.88, "refractive_index_at_589_nm_by_polarisation": {"at 25° from a": 1.63, "along b": 1.92, "at 29° from c": 2.06}, "birefringence_at_long_wavelengths": 0.372, "birefringence_at_589_nm": 0.426, "abbe_number": 24, "onset_of_direct_absorption_at_1_per_μm_eV": 4.11, "onset_above_band_gap_eV": 0.0, "onset_of_direct_absorption_at_10_per_μm_eV": 4.2, "direct_absorption_at_589_nm_per_μm": 0, "efficiency_of_an_ideal_solar_cell_0.5_μm_thick_by_direct_absorption_percent": 0.0}, "ground_state": {"method": "r²SCAN+rVV10", "program": "dft", "energy_above_hull_meV_per_atom": 292, "magnetic_order": "none"}, "notes_on_the_results": {"notes": ["Every transition is moved up by 0.80 eV, which makes the least direct gap 4.11 eV, as in HSE06. That is also its band gap.", "The transition across r²SCAN+rVV10's least direct gap, at the zone-boundary point k = (0.5, 0, 0), is allowed: its Kane energy 2|p|²/m is 1.35 eV, as a mean over polarisations. Several states lie at each end, and the Kane energy is summed over those at one end.", "Some polarisation reaches 1 per μm at 4.11 eV, and at 4.85 eV all of them do, a spread of 0.74 eV. The first polarisation lies at 20° from c and the last at 27° from a, 79° apart.", "Up to 11 eV, the mean ε₂, smoothed by 0.1 eV, has peaks of 3.1 at 4.9 eV, 2.8 at 6.3 eV, 3.1 at 7.3 eV and 2.5 at 9.1 eV.", "The remaining notes are on the crystal's structure and ground state.", "Its volume ends 7% smaller than in the measured structure from which it began. The calculation leaves out thermal and zero-point expansion."]}, "run_times": {"this_property": ["HSE06 single point with band energies (44 atoms, 10 k-points, bands at 6 k-points): 23 s on 16 vCPUs (AMD EPYC).", "r²SCAN+rVV10 single point with independent-particle optics (44 atoms, 32 k-points, 220 bands, k·p interpolation between the k-points): 28 s on 16 vCPUs (AMD EPYC).", "r²SCAN+rVV10 single point with independent-particle optics (44 atoms, 32 k-points, 1 k-point for the optics, 69 empty bands): 24 s on 16 vCPUs (AMD EPYC).", "Together these used 20 vCPU-minutes."]}}